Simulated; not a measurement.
{"formula": "PbCu2O2", "space_group": "C2/c", "property": "relaxed structure and ground state", "method": {"name": "r²SCANh", "program": "dft", "in_general": "The crystal is relaxed with density functional theory in a plane-wave PAW code, using r²SCANh, a hybrid of r²SCAN with a tenth of exact exchange, with spin. DFT starts from a learned potential's guess (PET-MAD or PET-OMat) where that lies near the starting structure, and from the starting structure too where the guess goes far. A few collinear magnetic orders are tried wherever a moment survives, and the relaxation keeps the starting symmetry unless such an order lowers it. All this is at 0 K, for perfectly ordered crystals, without zero-point energy, spin–orbit coupling, a Hubbard U or long-range dispersion forces. Here r²SCAN relaxes each crystal first and searches its magnetic orders. r²SCANh then relaxes it again on a coarser k-mesh, and its energy is corrected to the usual mesh by the change that r²SCAN shows between the two. That leaves an error of about 2 meV per atom in an insulator, and up to 20 in a metal. Where both functionals give a crystal no moments and a gap of over 0.15 eV, and r²SCAN shows that the coarser mesh displaces its structure, that is corrected in the same way.", "caveats": ["Spin–orbit coupling, which is left out, may narrow this gap. In our tests on 186 insulators with lead, pooled over methods from PBE and r²SCAN to hybrids and G₀W₀, it took 0.3 eV off the gap in the median, and up to 1.4."]}, "structure": {"cell": {"a": 8.156, "b": 8.371, "c": 5.979, "beta": 132.43}, "sites": [["Pb", "4e", 0, 0.3739, 0.25], ["Cu", "4a", 0, 0, 0], ["Cu", "4c", 0.25, 0.25, 0], ["O", "8f", 0.169, 0.1807, 0.2061]], "relaxed_in": "r²SCANh", "starting_structure": "a measured one from the Crystallography Open Database", "before_relaxation": {"space_group": "C2/c", "cell": {"a": 8.222, "b": 8.289, "c": 6.015, "beta": 132.62}, "sites": [["Pb", "4e", 0, 0.3725, 0.25], ["Cu", "4a", 0, 0, 0], ["Cu", "4c", 0.25, 0.25, 0], ["O", "8f", 0.1708, 0.1833, 0.2101]]}}, "values": {"volume_Å3_per_atom": 15.06, "density_g_per_cm3": 8.08, "formation_energy_eV_per_atom": -0.808, "band_gap_eV": 1.57, "least_direct_gap_eV": 1.67, "magnetic_order": "none"}, "measured": ["Measured at an unlisted temperature: a = 8.222 Å, b = 8.289 Å, c = 6.015 Å and β = 132.62° (Szillat and Teske, Zeitschrift für anorganische und allgemeine Chemie 620, 1307, 1994; COD 1535315). The relaxed volume is 0.1% smaller. In the measured cell, the relaxed fractional coordinates put every atom within 0.03 Å of its measured place."], "notes_on_the_results": {"notes": ["Relaxed PbCu₂O₂: space group C2/c, 10 atoms in the primitive cell, 15.06 Å³ per atom, 8.08 g/cm³", "Neighbours: Pb has 4 O (2 at 2.25 and 2 at 2.49 Å) [PbO₄, all to one side, with angles of 79, 86, 88 and 159°]. Cu1 has 2 O at 1.85 Å (180° apart) and 6 Cu (2 at 2.92, 2 at 2.99 and 2 at 3.04 Å). Cu2 has 2 O at 1.84 Å (180° apart) and 2 Cu at 2.92 Å. O has 2 Cu at 1.84 and 1.85 Å (105° apart) and 2 Pb at 2.25 and 2.49 Å. The shortest Pb–Cu distance is 3.40 Å and Pb–Pb 3.66 Å.", "Formation energy: −0.808 eV per atom, from fcc Pb (space group Fm-3m), fcc Cu (space group Fm-3m) and O₂ molecules.", "Magnetism: no moments. No lower state with moments came from a search in r²SCAN, or from a start with high spins in r²SCANh.", "r²SCAN had relaxed the crystal to 15.03 Å³ per atom.", "Band gap (r²SCANh): 1.57 eV, indirect, from the zone-boundary point k = (0.5, 0.5, 0) to the zone-boundary point k = (0, 1, 0). The least direct gap is 1.67 eV, at the zone-boundary point k = (0, 1, 0). Spin–orbit coupling, which is left out, may narrow this gap. In our tests on 186 insulators with lead, pooled over methods from PBE and r²SCAN to hybrids and G₀W₀, it took 0.3 eV off the gap in the median, and up to 1.4. On this structure r²SCAN's gap is 0.93 eV, from the zone-boundary point k = (0.5, 0.5, −0.5) to the zone-boundary point k = (0, 1, 0), and its least direct gap is 1.05 eV. Here k is in the reciprocal axes of the conventional cell."]}, "run_times": {"this_calculation": ["r²SCAN single point, 4 runs (10 atoms): from 7 s (245 k-points) to 16 s (288 k-points) on 4 vCPUs, summing to 38 s.", "r²SCAN relaxation (10 atoms, 60 k-points, 7 steps): 9 s on 4 vCPUs (Intel Xeon 6975P-C).", "r²SCANh single point, 3 runs (10 atoms): from 14 s (60 k-points) to 29 s (60 k-points, spin-polarised) on 16 vCPUs, summing to 65 s.", "r²SCANh single point, 2 runs (10 atoms, 60 k-points): 37 s and 2.4 min (spin-polarised) on 16 vCPUs (AMD EPYC).", "PBEsol+U single point (10 atoms, 16 k-points, spin-polarised): 6 s on 4 vCPUs (Intel Xeon 6975P-C).", "r²SCANh relaxation (10 atoms, 60 k-points, 6 steps): 43 s on 16 vCPUs (Intel Xeon).", "r²SCAN single point with band energies (10 atoms, 144 k-points, bands at 239 k-points): 18 s on 16 vCPUs (AMD EPYC).", "r²SCAN single point with band energies, 2 runs (10 atoms, 144 k-points): 9 s (bands at 15 k-points) and 10 s (bands at 59 k-points) on 4 vCPUs (Intel Xeon).", "r²SCANh single point with band energies (10 atoms, 5×5×5 k-mesh, bands at 5 k-points): 29 s on 16 vCPUs (AMD EPYC).", "Together these used 95 vCPU-minutes."]}}